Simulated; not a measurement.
{"formula": "Na3CuBr4", "space_group": "I-42m", "property": "spin–orbit splittings at the band edges", "method": {"name": "r²SCAN with spin–orbit coupling", "program": "dft", "known_error": "In our tests on 11 semiconductors with no atom heavier than tellurium, r²SCAN's split-off energies were typically 5% under the measured ones (in Carrier and Wei, arXiv:cond-mat/0403409), while its gaps are usually too narrow, and its spin splittings have had only one test against measurement (Sakano et al., arXiv:1205.3005)."}, "notes": ["The bands, and so the gap, were made self-consistent with spin–orbit coupling, with no atom moved.", "The remaining notes are on the crystal's structure and ground state.", "r²SCAN binds monovalent Cu in halides too weakly against divalent Cu and the metal, by 0.3 to 0.5 eV for each Cu atom in our tests against measurement. So it makes the real CuCl, CuBr and CuI unstable, and halides with less Cu too stable.", "r²SCAN+rVV10 puts Cu's and Ag's filled d levels too high, so such a compound's gap is typically 1 to 2 eV too narrow, and can close."], "caution": "The crystal's structure or ground state is in some doubt; see the notes after the results.", "structure": {"cell": {"a": 6.34, "c": 12.172}, "sites": [["Na", "2a", 0, 0, 0], ["Na", "4d", 0, 0.5, 0.25], ["Cu", "2b", 0, 0, 0.5], ["Br", "8i", 0.2261, 0.2261, 0.3857]], "relaxed_in": "r²SCAN+rVV10", "starting_structure": "a calculated one from the Alexandria database"}, "values": {"r²SCAN_gap_without_the_coupling_eV": 2.25, "r²SCAN_gap_with_the_coupling_eV": 2.22, "valence_top_at": "Γ", "conduction_bottom_at": "Γ", "valence_spin_splitting_meV": 4, "valence_spin_splitting_coefficient_α_eV_Å": "under 0.05", "conduction_spin_splitting_meV": 0, "conduction_spin_splitting_coefficient_α_eV_Å": "under 0.05"}, "ground_state": {"method": "r²SCAN+rVV10", "program": "dft", "energy_above_hull_meV_per_atom": 127, "magnetic_order": "none"}, "notes_on_the_results": {"notes": ["Without the coupling, the valence edge at Γ has three levels within 32 meV. With it, the second pair of levels there lies 31 meV lower than the first, and the third 48 meV lower. The closest fit to one threefold level has a split-off energy of 23 meV. That doesn't count as a value, since unrelated levels can fit so small an energy by chance.", "Without the coupling, the conduction edge isn't a threefold level that lies clear of the other bands, so it gets no split-off energy.", "Spins at the valence edge: the band's two branches lie 4.5 meV apart. The edge lies 0.117 Å⁻¹ from Γ, where time reversal makes them meet, and under 1 meV higher than the band there. Near Γ they have no splitting that is linear in k, or one with a coefficient under 0.05 eV Å. The fit gives about 0.015, which is too small to be resolved here.", "Spins at the conduction edge: the band's two branches lie within 1 meV of each other. Near Γ they have no splitting that is linear in k, or one with a coefficient under 0.05 eV Å.", "The remaining notes are on the crystal's structure and ground state.", "Started from a learned potential's guess instead, DFT relaxes the crystal into another form, with space group I-42m and 27.02 Å³ per atom, which is 8 meV per atom lower, and which the energy above the hull doesn't count."]}, "run_times": {"this_property": ["r²SCAN single point, 2 runs (8 atoms): 8 s (36 k-points) and 8 s (147 k-points) on 4 vCPUs (Intel Xeon).", "r²SCAN single point with band energies, 2 runs (8 atoms, 36 k-points): 6 s (bands at 3 k-points) and 14 s (bands at 49 k-points) on 4 vCPUs (Intel Xeon).", "r²SCAN+SOC single point with band energies (8 atoms, 36 k-points, with a search for the band edges over many further k-points): 18 s on 16 vCPUs (Intel Xeon).", "Together these used 7.2 vCPU-minutes."]}}